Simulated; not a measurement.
{"formula": "Gd3Si2S8Br", "space_group": "C2/c", "property": "refractive index and optical absorption", "method": {"name": "r²SCAN by independent particles, moved to HSE06's gap, without excitons, local fields, phonons or spin–orbit coupling", "program": "dft", "known_error": "We have no test on magnets, and in our tests on 54 other crystals with direct gaps over 1.2 eV, it missed the refractive index measured below the gap by 3% on average."}, "notes": ["In a magnet one shift for all transitions is crude, and those within an ion's own shell, which colour many such crystals, are missing. r²SCAN misplaces the f levels of Gd, so the transitions from or to them are unreliable.", "The onsets share the error of HSE06's gap. In our tests on 150 semiconductors to which it gave 1 to 4 eV, HSE06 missed the measured gap by 0.3 eV on average, and was up to about 1 eV too narrow in ionic ones.", "The remaining notes are on the crystal's structure and ground state.", "The gap in r²SCAN is typically 20 to 30% too narrow, by our tests.", "r²SCAN can choose the wrong magnetic order, or give one to a crystal that really has none."], "caution": "The crystal's structure or ground state is in some doubt; see the notes after the results.", "structure": {"cell": {"a": 15.744, "b": 7.526, "c": 10.809, "beta": 100.19}, "sites": [["Gd", "4e", 0, 0.1335, 0.25], ["Gd", "8f", 0.2011, 0.3747, 0.6801], ["Si", "8f", 0.1569, 0.0372, 0.0227], ["S", "8f", 0.0678, 0.1693, 0.5315], ["S", "8f", 0.1421, 0.2559, 0.1398], ["S", "8f", 0.1442, 0.0959, 0.8293], ["S", "8f", 0.2175, 0.4352, 0.4121], ["Br", "4e", 0, 0.5139, 0.25]], "relaxed_in": "r²SCAN", "starting_structure": "a measured one from the Crystallography Open Database"}, "values": {"refractive_index_at_long_wavelengths": 2.36, "electronic_permittivity": 5.58, "refractive_index_at_589_nm": 2.46, "refractive_index_at_589_nm_by_polarisation": {"at 4° from a": 2.43, "along b": 2.46, "nearly perpendicular to the ab plane": 2.49}, "birefringence_at_long_wavelengths": 0.052, "birefringence_at_589_nm": 0.06, "abbe_number": 19, "onset_of_direct_absorption_at_1_per_μm_eV": 3.55, "onset_above_band_gap_eV": 0.07, "onset_of_direct_absorption_at_10_per_μm_eV": 3.85, "direct_absorption_at_589_nm_per_μm": 0, "efficiency_of_an_ideal_solar_cell_0.5_μm_thick_by_direct_absorption_percent": 1.1}, "ground_state": {"method": "r²SCAN", "program": "dft", "energy_above_hull_meV_per_atom": 4, "magnetic_order": "antiferromagnetic", "kind_of_order_is_decided_in_this_method": false}, "notes_on_the_results": {"notes": ["Every transition is moved up by 1.02 eV, which makes the least direct gap 3.47 eV, as in HSE06. That is also its band gap.", "The transition across r²SCAN's least direct gap, at Γ, is weak: its Kane energy 2|p|²/m is 0.02 eV, as a mean over polarisations. That is summed over the 2 transitions within about 0.03 eV of the lowest. The first transition at that point whose mean Kane energy is 1 eV or more lies 1.35 eV higher.", "The polarisations' onsets lie close together: their spread, from where one reaches 1 per μm to where all do, is 0.05 eV.", "Up to 10 eV, the mean ε₂, smoothed, has a peak of 8.5 at 7.8 eV.", "The remaining notes are on the crystal's structure and ground state.", "The magnetic order is undecided, since the lowest states are too close to rank with confidence."]}, "run_times": {"this_property": ["HSE06 single point with band energies (28 atoms, 15 k-points, bands at 6 k-points, spin-polarised): 3.7 min on 16 vCPUs (AMD EPYC).", "r²SCAN single point with independent-particle optics, 2 runs (28 atoms, 72 k-points, spin-polarised): 3.4 min (1 k-point for the optics, 119 empty bands) and 50 min (190 empty bands) on 16 vCPUs (AMD EPYC).", "Together these used 15 vCPU-hours."]}}